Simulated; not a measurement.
{"formula": "Sc2RuAl3", "space_group": "P6_3/mmc", "property": "surface energy and work function", "of": {"face": "(0 0 0 1)", "terminations": ["Sc, with Ru at 0.47 Å beneath it as cut", "3 Al, with Sc at 1.67 Å beneath it as cut"]}, "method": {"name": "r²SCAN on a slab", "program": "dft", "known_error": "In our r²SCAN tests on four faces of Fe and Ni, work functions were 0.25 to 1.0 eV too low, and Fe's mean surface energy matched measurement; other magnets' are untested."}, "notes": ["The slab was started in the crystal's magnetic order, and no other was tried at the face.", "The surface stress is rough: in our test on one face of a metal, it went from 0.8 to 1.9 N/m with the mesh and the thickness.", "The cut breaks 37.3 Sc–Al (3.02 to 3.12 Å), 12.4 Ru–Al (2.61 Å) and 4.1 Sc–Sc (3.33 Å) bonds per nm², for the two new faces together.", "The slab's two sides differ, so its energy and stress are their means, and any pair of numbers is in the order of the terminations.", "The slab is bare and stoichiometric. A learned potential (PET-OMat) chose its cut and starting positions, from which r²SCAN relaxed it, with its middle held. A reconstruction may have been missed, and no other thickness was tried."], "caution": "The crystal's structure or ground state is in some doubt; see the notes after the results.", "values": {"mean_surface_energy_J_per_m2": 2.05, "work_function_eV": [3.81, 4.73], "mean_tensile_surface_stress_averaged_over_directions_N_per_m": 2.1, "outer_atoms_move_out_from_slab_middle_A": [{"Sc": -0.06}, {"Al": -0.03}]}, "structure": {"cell": {"a": 5.281, "c": 8.528}, "sites": [["Sc", "4f", "1/3", "2/3", 0.0546], ["Ru", "2a", 0, 0, 0], ["Al", "6h", 0.8353, 0.6706, 0.25]], "relaxed_in": "r²SCAN", "starting_structure": "a calculated one from the Materials Project", "slab": {"atoms": 24, "thickness_A": 17.1, "surface_cell": {"a": 5.28, "b": 5.28, "gamma": 120.0}}}, "ground_state": {"method": "r²SCAN", "program": "dft", "energy_above_hull_meV_per_atom": 0, "magnetic_order": "ferromagnetic", "kind_of_order_is_decided_in_this_method": false}, "notes_on_the_results": {"notes": ["Another cut of this face gives 2.02 J/m².", "The remaining notes are on the crystal's structure and ground state.", "The magnetic order is undecided, since the lowest states are too close to rank with confidence. DFT often gives a metal weak moments that the real one lacks, so this one's may not be real."]}, "run_times": {"this_property": ["The learned potential PET-OMat, first guess at the structure, which DFT may not use (12 atoms): 11 s on 4 vCPUs (AMD EPYC).", "The learned potential PET-OMat, screening and relaxations of candidate slabs, 3 runs (at most 96 atoms): from 41 s (1 face) to 5.3 min (12 faces) on 16 vCPUs, summing to 7.3 min.", "r²SCAN relaxation in a fixed cell, 5 runs (spin-polarised, cell with vacuum): from 53 s (24 atoms, 49 k-points, 5 steps) to 6.9 min (72 atoms, 16 k-points, 5 steps) on 16 vCPUs (AMD EPYC), summing to 19 min.", "r²SCAN single point, 10 runs (spin-polarised): from 29 s (12 atoms, 968 k-points) to 9.7 min (72 atoms, 36 k-points, cell with vacuum) on 16 vCPUs (AMD EPYC), summing to 35 min.", "Together these used 16 vCPU-hours.", "These runs were for 5 cuts of its faces together."]}}